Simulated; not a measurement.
{"material": "amorphous Zn₄₁In₂₈Sn₂₄W₇ oxide", "nominal_atomic_percent": {"In": 11.11, "O": 60.32, "Sn": 9.52, "W": 2.78, "Zn": 16.27}, "how_its_cells_were_made": "The learned potential PET-MAD-S 1.6 cooled 6 melts of about 99 atoms (starting temperature 3100 to 3600 K) at 73 to 200 K/ps, with its pressure corrected to DFT's, to 45% of their starting temperature, and then to 300 K in a few ps. VASP, in r²SCAN+rVV10 without spin, then relaxed each glass's atoms and volume at 0 K. Springs kept the hot anions from pairing. So fast a quench leaves more disorder than a real glass has, and the composition may really crystallise or unmix.", "cell": "Number 1 of 6. One cell's values scatter about the glass's.", "atoms_in_the_cell": {"In": 10, "O": 58, "Sn": 9, "W": 3, "Zn": 16}, "structure": {"method": "A learned potential's quench, last relaxed in r²SCAN+rVV10 by our DFT code.", "cubic_cell_side_angstrom": 10.723, "positions_angstrom": {"In": [[2.54, 2.88, 3.23], [5.64, 1.83, 4.22], [4.88, 5.19, 3.1], [5.37, 10.39, 7.3], [7.99, 8.31, 8.48], [2.81, 8.71, 9.66], [10.68, 0.34, 2.82], [2.24, 5.84, 1.06], [7.8, 8.86, 2.59], [8.94, 5.29, 8.1]], "O": [[5.84, 8.86, 8.79], [4.72, 0.43, 5.43], [0.8, 8.72, 5.66], [7.6, 0.96, 6.83], [3.3, 10.01, 7.84], [0.48, 5.25, 2.15], [1.09, 3.21, 4.61], [3.48, 4.15, 1.83], [5.71, 5.68, 4.9], [2.41, 4.72, 9.94], [2.65, 5.42, 5.71], [1.92, 7.92, 7.93], [6.63, 8.75, 0.81], [3.42, 1.83, 10.68], [6.18, 8.77, 6.08], [8.86, 4.84, 3.42], [10.55, 6.19, 4.88], [4.18, 3.42, 4.5], [4.15, 9.73, 0.53], [4.08, 7.14, 10.34], [9.97, 5.03, 9.92], [0.39, 7.77, 2.88], [8.29, 6.78, 6.88], [7.25, 6.28, 9.43], [6.01, 3.26, 6.6], [0.47, 10.38, 7.94], [7.99, 10.19, 9.68], [1.91, 10.0, 2.85], [1.38, 1.7, 1.94], [9.66, 1.46, 9.66], [3.69, 3.4, 7.72], [6.49, 1.09, 0.79], [9.26, 1.76, 1.95], [6.83, 10.44, 3.83], [3.35, 6.97, 2.46], [9.7, 7.8, 9.6], [9.93, 3.26, 6.34], [5.68, 8.09, 3.19], [6.08, 3.31, 2.56], [5.86, 5.98, 1.48], [1.36, 7.4, 10.72], [0.26, 5.53, 7.54], [7.64, 2.49, 4.4], [1.51, 10.18, 10.65], [8.84, 7.01, 1.77], [9.86, 0.39, 4.68], [5.13, 3.63, 10.06], [1.83, 0.61, 5.82], [4.13, 1.37, 2.52], [8.54, 7.73, 4.21], [4.59, 6.16, 7.41], [3.33, 8.61, 5.21], [8.88, 9.41, 6.94], [9.5, 9.8, 1.57], [1.54, 2.35, 8.89], [5.48, 0.93, 8.91], [7.9, 3.82, 0.62], [7.97, 3.44, 8.32]], "Sn": [[5.08, 2.49, 1.03], [2.72, 0.28, 1.36], [5.11, 9.38, 4.55], [4.53, 4.59, 6.18], [0.76, 4.73, 5.84], [7.98, 2.83, 6.33], [8.15, 3.25, 2.53], [4.93, 7.76, 1.34], [6.07, 10.27, 10.31]], "W": [[3.02, 3.18, 9.36], [10.03, 6.32, 3.05], [1.7, 9.84, 6.77]], "Zn": [[5.41, 6.88, 8.91], [9.72, 7.94, 5.86], [9.31, 3.25, 10.11], [0.62, 6.75, 8.98], [6.51, 5.0, 10.72], [8.88, 6.36, 0.02], [0.69, 0.77, 9.57], [6.13, 2.71, 8.55], [8.16, 10.4, 5.36], [10.64, 8.63, 0.52], [7.02, 7.03, 5.38], [0.19, 1.72, 5.5], [2.07, 8.27, 3.71], [8.68, 0.61, 0.47], [3.11, 7.15, 6.59], [8.94, 0.32, 8.15]]}}, "density": {"method": "The volume that VASP's r²SCAN+rVV10 gave after the learned potential's quench.", "known_error": "It was 4% from the measured density (root mean square) in 45 oxide glasses and dense films.", "g_per_cm3": 6.39}, "thermal_conductivity": {"method": "Calculated by the harmonic theory of Allen and Feldman, in r²SCAN+rVV10 without spin, by our plane-wave PAW DFT code. That relaxed the cell's atoms again at its volume, to 0.003 eV/Å, and found its force constants by perturbation theory, at 500 eV and Γ. They were interpolated to 4×4×4 wavevectors, with the long-ranged forces of the Born charges. A mode's diffusivity sums its couplings to the others by the heat flux, and we gave that sum's delta function a Gaussian's standard deviation of 1 meV, which is four spacings of the lower half of the modes. The modes have Bose–Einstein statistics, and the structure is frozen at every temperature. Anharmonicity, the long free paths of sound waves, any electrons' heat and a film's interfaces are left out.", "known_error": "It usually reads low, and it failed its check on films. For about 55 bulk oxide glasses at room temperature, it gave a median 0.8 of the measured value, and 0.65 to 1.1 for eight in ten. About a quarter of those were measured as diffusivities, which we multiplied by our own heat capacities. For 19 oxide and nitride films the median was 0.8 too, but that range was 0.5 to 1.6, and it predicted the changes between one laboratory's films no better than assuming none. In–Zn and In–Ga–Zn oxides read 0.45 to 0.75, and no oxide of Hf or Zr could be checked. Other temperatures are nearly unchecked, and the cold values can be much lower still, as Si₃N₄'s was at 100 K.", "at_300_k_w_per_m_k": 0.693, "along_x_y_and_z_at_300_k_w_per_m_k": [0.651, 0.679, 0.751], "by_temperature_w_per_m_k": {"100 K": 0.406, "150 K": 0.523, "200 K": 0.602, "250 K": 0.656, "300 K": 0.693, "400 K": 0.739, "500 K": 0.764, "600 K": 0.778}}, "dielectric_response": {"method": "Perturbation theory in r²SCAN+rVV10 by our DFT code, on a shifted 2×2×2 mesh, with the ions' part from the harmonic modes at Γ. One soft mode can dominate that part in a cell.", "known_error": "These weren't themselves checked against measurements. In 356 oxide cells both constants were a median 2% above those of a method in VASP, whose static constant erred by about 25% against measured oxides. That one was 1.6 to 1.8 times too high for five of nine films with much La or Zr, and only 0.4 to 0.6 of the four highest measured constants, those of Nb₂O₅, SrTa₂O₆, LaLuO₃ and a bismuth borate.", "electronic_dielectric_constant": 4.28, "static_dielectric_constant": 18.3, "mean_born_charges_e": {"In": 3.31, "O": -2.08, "Sn": 3.95, "W": 5.64, "Zn": 2.2}}, "notes_on_the_results": {"remarks": ["1 of the 6 melts showed Bragg peaks at first, and ended amorphous only when cooled again, faster."]}, "run_times": ["r²SCAN+rVV10 relaxation, perturbation theory with a field and Allen–Feldman sums in our DFT code (96 atoms): 627 s on 16 vCPUs (AMD EPYC)."]}